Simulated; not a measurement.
{"formula": "Y2Ti2O7", "space_group": "Fd-3m", "property": "the phonon spectrum, its stability, and the vibrational entropy and zero-point energy", "method": {"name": "harmonic phonons, starting from the crystal as relaxed in r²SCAN", "program": "dft", "settings": {"functional": "r2SCAN"}, "run_in": "r²SCAN", "as_run": ["Harmonic phonons with r²SCAN, by frozen waves at 3 distinct wavevectors, interpolated by phonopy from a superlattice that is at least 14 Å across. The LO–TO splitting is from Born charges and ε∞ found by perturbation theory with r²SCAN."], "by_quantity": ["standard entropy: r²SCAN, harmonic, at 298 K", "heat capacity: r²SCAN, harmonic, at constant volume, at 298 K", "highest phonon at Γ without LO–TO splitting: r²SCAN, harmonic"], "in_general": "Force constants come from frozen waves, after relaxing the crystal again if the functional is another, and the LO–TO splitting from Born charges. Anharmonicity is left out, so a structure that heat keeps stable can have imaginary modes. Soft modes depend strongly on the cell, and therefore on the functional. Nine in ten simple crystals' entropies lie within 6% of measured ones (76 tests; CRC Handbook; Robie and Hemingway, 1995). The DFT code gives the forces and Born charges. Our own scripts find the force constants and frequencies at the calculated wavevectors. phonopy interpolates between them, and the scripts sum over its modes."}, "notes": ["Harmonic phonons with r²SCAN, by frozen waves at 3 distinct wavevectors, interpolated by phonopy from a superlattice that is at least 14 Å across. The LO–TO splitting is from Born charges and ε∞ found by perturbation theory with r²SCAN.", "Dispersion: every mode's frequency in cm⁻¹ along three lines from Γ, in the reciprocal axes of the conventional cell, up to the wave that doubles the primitive cell. A point with * is interpolated. At ζ = 0 the modes have the field of a long wave along that line."], "structure": {"origin_choice": 2, "cell": {"a": 10.095}, "sites": [["Y", "16c", 0, 0, 0], ["Ti", "16d", 0.5, 0.5, 0.5], ["O", "8a", 0.125, 0.125, 0.125], ["O", "48f", 0.4204, 0.125, 0.125]], "relaxed_in": "r²SCAN", "starting_structure": "a measured one from the Crystallography Open Database"}, "values": {"has_no_imaginary_phonon_by_r²SCAN": true, "lowest_optical_phonon_at_Γ_(negative_if_imaginary)_by_r²SCAN_in_cm⁻¹": 34, "highest_phonon_at_Γ_without_the_LO_shift_by_r²SCAN_in_cm⁻¹": 785, "lowest_phonon_among_the_waves_that_double_the_cell_(negative_if_imaginary)_by_r²SCAN_in_cm⁻¹": 44, "most_imaginary_phonon_(negative_or_0_if_there_is_none)_by_r²SCAN_in_cm⁻¹": 0, "top_of_the_phonon_spectrum_by_r²SCAN_in_cm⁻¹": 813, "mean_phonon_frequency_by_r²SCAN_in_cm⁻¹": 345, "ratio_of_the_lowest_phonon_gap's_upper_edge_to_its_lower_(1_if_there_is_no_gap)_by_r²SCAN": 1.15, "zero-point_energy_by_r²SCAN_in_meV_per_atom": 64.1, "vibrational_entropy_at_298_K_by_r²SCAN_in_J/(K·mol_of_atoms)": 20.7, "harmonic_heat_capacity_at_298_K_by_r²SCAN_in_J/(K·mol_of_atoms)": 19.4}, "notes_on_the_results": {"notes": ["Stability: no mode is imaginary at the wavevectors that were calculated, and the interpolation finds none between them, though it can miss a weak instability to a uniform strain.", "At Γ the optical modes are at 34 (×3), 60 (×3), 62 (×3), 95 (×2), 128 (×3), 184 (×2), 187 (×3), 250 (×3), 264 (×3), 296 (×3), 297, 307 (×3), 326 (×2), 367 (×3), 398, 419, 445 (×3), 445 (×3), 485 (×2), 509, 544 (×3), 546 (×3), 572 (×3), 584 (×3) and 785 (×3) cm⁻¹. That is without the field of a longitudinal wave, which raises no mode above the highest. The whole spectrum's top is 813 cm⁻¹.", "On the zone's boundary, where a wave doubles the cell, the lowest mode at each point is 44 cm⁻¹ at L and 48 cm⁻¹ at X. The softest has 100% of its kinetic energy on Y, and moves the atoms mostly across the wavevector. Y moves furthest.", "Branches, with each element's share of their kinetic energy: 62 from 0 to 610 cm⁻¹ (62% O, 19% Y, 19% Ti); 4 from 704 to 813 cm⁻¹ (93% O). The gap between them is 94 cm⁻¹ wide, and the frequency of its upper edge is 1.15 times that of its lower edge.", "The mean frequency is 345 cm⁻¹. By element it is 153 for Y, 275 for Ti and 420 for O. At 298 K the root-mean-square displacement along one axis is 0.103 Å for Y, 0.099 Å for Ti and 0.076 Å for O.", "The zero-point energy is 64.1 meV per atom, and the vibrational free energy, with it, is 34 meV per atom at 298 K, −56 at 600 K and −232 at 1000 K. At 298 K the entropy is 20.7 and the heat capacity at constant volume 19.4 J/(K·mol of atoms), which is 78% of 3R. These leave out anharmonicity and thermal expansion.", "Along (ζ, 0, 0), ζ = 0: 0 (×3), 34 (×3), 60 (×3), 62 (×2), 90, 95 (×2), 128 (×2), 176, 184 (×2), 187 (×2), 240, 250 (×2), 264 (×3), 296 (×3), 297, 307 (×3), 318, 326 (×2), 367 (×2), 398, 419, 440, 445 (×3), 445 (×2), 485 (×2), 509, 536, 544 (×2), 546 (×3), 572 (×3), 584 (×3), 732, 785 (×3); ζ = 1/2*: 37 (×2), 50, 52 (×2), 77 (×2), 89, 107, 117, 137 (×2), 154, 157, 164 (×2), 183 (×2), 187, 188, 191, 228 (×2), 243, 260, 263 (×2), 281, 293, 306 (×2), 316, 324, 326, 335 (×2), 347 (×2), 351, 376, 409, 433, 434, 435 (×2), 447 (×2), 450, 470, 489, 498 (×2), 551, 561 (×2), 571, 576, 582 (×2), 589 (×2), 593, 733, 780, 792 (×2); ζ = 1: 48 (×2), 60 (×2), 73 (×2), 89 (×2), 135 (×2), 139 (×2), 168 (×2), 200 (×2), 203 (×2), 217 (×2), 234 (×2), 236 (×2), 280 (×2), 283 (×2), 285 (×2), 314 (×2), 329 (×2), 355 (×2), 358 (×2), 372 (×2), 388 (×2), 417 (×2), 420 (×2), 430 (×2), 473 (×2), 474 (×2), 561 (×2), 561 (×2), 591 (×2), 592 (×2), 604 (×2), 755 (×2), 801 (×2).", "Along (ζ, ζ, 0), ζ = 0: as above; ζ = 1/2*: 46, 56, 64, 74 (×2), 76, 84, 89, 112, 143, 149, 156, 157, 171, 172, 179, 191, 192, 198, 203, 208, 237, 238, 246, 246, 262, 265, 277, 286, 305, 310, 312, 321, 322, 343, 347, 353, 364, 368, 371, 392, 403, 409, 423, 426, 451, 452, 460, 464, 476, 480, 481, 548, 564, 570, 575, 579, 582, 583, 595, 598, 601, 717, 775, 792, 810; ζ = 1: 48 (×2), 60 (×2), 73 (×2), 89 (×2), 135 (×2), 139 (×2), 168 (×2), 200 (×2), 203 (×2), 217 (×2), 234 (×2), 236 (×2), 280 (×2), 283 (×2), 285 (×2), 314 (×2), 329 (×2), 355 (×2), 358 (×2), 372 (×2), 388 (×2), 417 (×2), 420 (×2), 430 (×2), 473 (×2), 474 (×2), 561 (×2), 561 (×2), 591 (×2), 592 (×2), 604 (×2), 755 (×2), 801 (×2).", "Along (ζ, ζ, ζ), ζ = 0: as above; ζ = 1/4*: 37, 45 (×2), 57, 61 (×2), 74 (×2), 97 (×2), 100, 140, 142 (×2), 162 (×2), 184 (×2), 188 (×2), 193, 224 (×2), 236, 254, 269, 278 (×2), 291 (×2), 307, 316 (×2), 317, 330, 346 (×2), 358 (×2), 381, 410, 431 (×2), 432, 446 (×2), 452, 465 (×2), 490, 508 (×2), 547, 554, 567 (×2), 578 (×2), 582, 587, 588 (×2), 719, 788 (×2), 795; ζ = 1/2: 44, 50 (×2), 51, 74 (×2), 85 (×2), 101 (×2), 129, 151 (×2), 180 (×2), 193 (×2), 201, 202 (×2), 217, 225, 235, 237 (×2), 274, 288 (×2), 290, 294 (×2), 315 (×2), 329, 334, 359 (×2), 364, 382 (×2), 396 (×2), 401, 420, 430 (×2), 462, 464 (×2), 473, 477 (×2), 548, 567, 579 (×4), 581, 592 (×2), 604, 704, 791 (×2), 804."]}, "run_times": {"this_calculation": ["r²SCAN single point (22 atoms, 4×4×4 k-mesh): 10 s on 4 vCPUs (AMD EPYC).", "r²SCAN single point, 19 runs: from 10 s (22 atoms, 4×4×4 k-mesh) to 49 s (44 atoms, 32 k-points) on 16 vCPUs, summing to 8.6 min.", "r²SCAN DFPT permittivity and Born charges with their ground state (22 atoms, 4×4×4 k-mesh, 6×6×6 k-mesh for the field's response in a reduced basis): 2.3 min on 16 vCPUs (Intel Xeon).", "phonopy, phonon spectrum and thermal properties from given force constants (22 atoms): 4 s on 4 vCPUs (AMD EPYC).", "phonopy, phonon dispersion from given force constants (22 atoms): 2 s on 4 vCPUs (AMD EPYC).", "Together these used 2.9 vCPU-hours."]}}